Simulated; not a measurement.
{"material": "amorphous Hf₆₀Al₂₀Zr₂₀ oxide", "nominal_atomic_percent": {"Al": 6.9, "Hf": 20.69, "O": 65.52, "Zr": 6.9}, "how_its_cells_were_made": "The learned potential PET-MAD-S 1.6 cooled 6 melts of about 101 atoms (starting temperature 4000 to 4300 K) at 89 to 280 K/ps, with its pressure corrected to DFT's, to 45% of their starting temperature, and then to 300 K in a few ps. VASP, in r²SCAN+rVV10 without spin, then relaxed each glass's atoms and volume at 0 K. Springs kept the hot anions from pairing. So fast a quench leaves more disorder than a real glass has, and the composition may really crystallise or unmix.", "cell": "Number 5 of 6. One cell's values scatter about the glass's.", "atoms_in_the_cell": {"Al": 6, "Hf": 21, "O": 65, "Zr": 7}, "structure": {"method": "A learned potential's quench, last relaxed in r²SCAN+rVV10 by our DFT code.", "cubic_cell_side_angstrom": 10.573, "positions_angstrom": {"Al": [[10.17, 7.08, 4.14], [7.71, 8.82, 9.66], [6.22, 4.81, 6.56], [7.78, 2.95, 0.7], [7.3, 5.97, 0.91], [9.86, 7.24, 9.52]], "Hf": [[9.96, 1.19, 2.57], [6.02, 3.8, 3.27], [2.88, 1.06, 7.79], [8.14, 7.09, 6.46], [5.77, 1.75, 5.9], [2.02, 3.41, 2.74], [2.63, 0.67, 0.7], [2.42, 8.47, 9.48], [9.06, 4.05, 8.43], [4.96, 9.13, 6.78], [8.17, 9.82, 4.52], [5.33, 3.74, 9.18], [0.86, 6.09, 6.86], [3.05, 3.97, 6.1], [6.1, 0.5, 2.38], [0.37, 8.81, 1.45], [5.81, 0.29, 9.47], [10.28, 5.08, 1.29], [5.86, 7.41, 3.94], [5.28, 6.98, 9.3], [2.6, 7.54, 4.31]], "O": [[8.6, 7.81, 4.45], [9.57, 3.52, 6.52], [2.23, 9.23, 0.91], [9.64, 9.91, 6.03], [8.65, 7.94, 8.35], [1.71, 1.4, 3.06], [0.73, 7.73, 5.43], [4.02, 0.4, 2.22], [9.52, 1.96, 8.45], [5.39, 1.94, 3.9], [4.39, 7.9, 5.24], [6.89, 8.71, 6.01], [7.73, 5.35, 7.47], [6.28, 3.13, 7.34], [1.32, 7.7, 7.87], [2.94, 9.8, 6.96], [2.23, 9.51, 4.49], [1.7, 1.61, 9.37], [3.59, 3.01, 8.05], [9.33, 9.02, 0.03], [5.07, 2.0, 10.07], [7.64, 3.78, 4.43], [8.96, 1.67, 0.77], [2.45, 2.66, 0.88], [3.56, 10.37, 9.58], [6.52, 9.19, 3.31], [10.52, 3.99, 10.09], [3.79, 7.29, 0.02], [1.59, 3.8, 4.69], [5.08, 0.59, 7.53], [10.51, 3.32, 2.44], [8.19, 4.44, 1.49], [9.04, 6.37, 0.33], [9.91, 1.92, 4.5], [0.51, 0.36, 0.95], [7.85, 0.04, 9.21], [7.98, 0.77, 3.13], [0.9, 7.51, 2.91], [6.23, 10.16, 0.67], [6.29, 5.93, 2.53], [3.9, 7.86, 8.12], [5.18, 5.45, 7.91], [6.58, 6.21, 5.44], [6.07, 8.85, 8.66], [3.96, 7.07, 2.9], [9.82, 5.63, 3.2], [9.93, 9.77, 3.05], [3.55, 4.65, 10.05], [9.76, 5.91, 5.65], [6.42, 2.52, 1.72], [4.96, 10.46, 5.15], [0.73, 9.86, 8.81], [7.47, 3.52, 9.63], [2.59, 5.96, 5.64], [7.6, 0.93, 5.83], [0.82, 7.4, 10.44], [6.86, 7.49, 10.56], [5.02, 4.07, 5.35], [10.1, 5.85, 8.39], [1.04, 0.97, 6.73], [5.76, 5.27, 0.1], [3.39, 1.92, 5.78], [1.8, 5.15, 1.56], [1.64, 4.39, 7.59], [4.01, 4.14, 2.71]], "Zr": [[0.95, 9.42, 6.67], [3.88, 5.67, 1.31], [3.27, 0.56, 4.18], [9.84, 0.47, 9.79], [9.6, 1.43, 6.45], [1.93, 3.6, 9.59], [9.61, 3.99, 4.49]]}}, "density": {"method": "The volume that VASP's r²SCAN+rVV10 gave after the learned potential's quench.", "known_error": "It was 4% from the measured density (root mean square) in 45 oxide glasses and dense films.", "g_per_cm3": 7.85}, "thermal_conductivity": {"method": "Calculated by the harmonic theory of Allen and Feldman, in r²SCAN+rVV10 without spin, by our plane-wave PAW DFT code. That relaxed the cell's atoms again at its volume, to 0.003 eV/Å, and found its force constants by perturbation theory, at 500 eV and Γ. They were interpolated to 4×4×4 wavevectors, with the long-ranged forces of the Born charges. A mode's diffusivity sums its couplings to the others by the heat flux, and we gave that sum's delta function a Gaussian's standard deviation of 1.2 meV, which is four spacings of the lower half of the modes. The modes have Bose–Einstein statistics, and the structure is frozen at every temperature. Anharmonicity, the long free paths of sound waves, any electrons' heat and a film's interfaces are left out.", "known_error": "It usually reads low, and it failed its check on films. For about 55 bulk oxide glasses at room temperature, it gave a median 0.8 of the measured value, and 0.65 to 1.1 for eight in ten. About a quarter of those were measured as diffusivities, which we multiplied by our own heat capacities. For 19 oxide and nitride films the median was 0.8 too, but that range was 0.5 to 1.6, and it predicted the changes between one laboratory's films no better than assuming none. In–Zn and In–Ga–Zn oxides read 0.45 to 0.75, and no oxide of Hf or Zr could be checked. Other temperatures are nearly unchecked, and the cold values can be much lower still, as Si₃N₄'s was at 100 K.", "at_300_k_w_per_m_k": 0.907, "along_x_y_and_z_at_300_k_w_per_m_k": [0.864, 0.942, 0.914], "by_temperature_w_per_m_k": {"100 K": 0.417, "150 K": 0.593, "200 K": 0.731, "250 K": 0.833, "300 K": 0.907, "400 K": 1.0, "500 K": 1.05, "600 K": 1.08}}, "dielectric_response": {"method": "Perturbation theory in r²SCAN+rVV10 by our DFT code, on a shifted 2×2×2 mesh, with the ions' part from the harmonic modes at Γ. One soft mode can dominate that part in a cell.", "known_error": "These weren't themselves checked against measurements. In 356 oxide cells both constants were a median 2% above those of a method in VASP, whose static constant erred by about 25% against measured oxides. That one was 1.6 to 1.8 times too high for five of nine films with much La or Zr, and only 0.4 to 0.6 of the four highest measured constants, those of Nb₂O₅, SrTa₂O₆, LaLuO₃ and a bismuth borate.", "electronic_dielectric_constant": 4.29, "static_dielectric_constant": 22.2, "mean_born_charges_e": {"Al": 3.06, "Hf": 5.0, "O": -2.45, "Zr": 5.13}}, "notes_on_the_results": {"remarks": ["1 of the 6 melts showed Bragg peaks at first, and ended amorphous only when cooled again, faster."]}, "run_times": ["r²SCAN+rVV10 relaxation, perturbation theory with a field and Allen–Feldman sums in our DFT code (99 atoms): 677 s on 16 vCPUs (AMD EPYC)."]}